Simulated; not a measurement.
{"formula": "Sr3Ge4", "space_group": "Immm", "property": "relaxed structure and formation energy", "method": {"name": "r²SCAN", "program": "dft", "known_error": "On alloys and other crystals with few anions or none in our tests, it missed measured formation enthalpies by 0.05 eV per atom and volumes by 1.5% on average. Its competing phases and elements may have used any of our builds. Put on one zero, their energies agreed within 0.13 meV per atom in nine of ten, but about one magnetic run in fifty ended in another state."}, "notes": ["A learned potential took the relaxation's first steps, and DFT finished it. No distortion of lower symmetry was looked for, except any that an order of spins or orbitals brings, so the crystal may be unstable against one.", "The hull is built from a list of measured and predicted phases of these elements, in the same method. Most of those were relaxed by a learned potential and then loosely by DFT, which in a few left the potential's cell as it was.", "The states at the Fermi level are averaged over about 0.1 eV.", "A label such as Sr1 counts that element's sites, in the structure's order.", "The formation energy is relative to fcc Sr (ferromagnetic in r²SCAN, unlike the real metal; the moments lower that metal by about 8 meV per Sr atom) and diamond Ge."], "structure": {"cell": {"a": 4.183, "b": 4.786, "c": 19.11}, "sites": [["Sr", "2a", 0, 0, 0], ["Sr", "4j", 0.5, 0, 0.182], ["Ge", "4i", 0, 0, 0.4318], ["Ge", "4j", 0.5, 0, 0.3539]], "relaxed_in": "r²SCAN", "before_relaxation": {"source": "a calculated one from the Alexandria database", "space_group": "Immm", "cell": {"a": 4.234, "b": 4.793, "c": 19.265}, "sites": [["Sr", "2a", 0, 0, 0], ["Sr", "4j", 0.5, 0, 0.1822], ["Ge", "4i", 0, 0, 0.4318], ["Ge", "4j", 0.5, 0, 0.3537]]}}, "values": {"formation_energy_eV_per_atom": -0.614, "energy_above_hull_meV_per_atom": 43, "cohesive_energy_eV_per_atom": 3.6, "band_gap_eV": 0.0, "states_at_fermi_level_per_eV_per_atom": 0.4, "unenhanced_sommerfeld_coefficient_mJ_per_K2_per_mol_of_atoms": 0.95, "density_g_per_cm3": 4.8, "volume_Å3_per_atom": 27.33, "magnetic_order": "none", "dimensions_of_bonding": 3, "is_polar": false, "nearest_neighbours_Å": {"Ge–Ge": 2.57, "Sr–Ge": 3.23}, "neighbours": {"Sr1": "12 Ge (8 at 3.44 and 4 at 3.68 Å) and 6 Sr (4 at 4.06 and 2 at 4.18 Å)", "Sr2": "7 Ge (2 at 3.23, 4 at 3.25 and 1 at 3.29 Å) and 8 Sr (2 at 4.06, 4 at 4.11 and 2 at 4.18 Å)", "Ge1": "3 Ge (2 at 2.57 and 1 at 2.61 Å) and 6 Sr (2 at 3.23 and 4 at 3.44 Å)", "Ge2": "2 Ge at 2.57 Å (109° apart) and 7 Sr (4 at 3.25, 1 at 3.29 and 2 at 3.68 Å)"}, "lowest_mixture_of_other_formulas": [{"formula": "SrGe", "space_group": "Cmcm", "share_of_atoms": 0.571, "formation_energy_eV_per_atom": -0.721, "structure_is_from": "the Materials Project"}, {"formula": "SrGe2", "space_group": "P-3m1", "share_of_atoms": 0.429, "formation_energy_eV_per_atom": -0.572, "structure_is_from": "the Materials Project"}], "energy_above_that_mixture_meV_per_atom": 43}, "notes_on_the_results": {"notes": ["Another structure of this formula, one built by analogy with a form of Ca₃Ge₄, in space group P6_3/m, lies 39 meV per atom below the crystal. That structure has a formation energy of −0.654 eV per atom and 27.1 Å³ per atom, and is listed with 42 atoms in its primitive cell. On its own mesh of k-points, that structure's gap is 0.5 eV in r²SCAN (a full calculation, which looks between those k-points, may find it up to 1 eV narrower, or closed).", "No moments survive from a start with parallel spins."]}, "run_times": {"relaxation_and_ground_state": ["The learned potential PET-MAD, first guess at the structure, which DFT may not use (7 atoms): 14 s on 4 vCPUs (AMD EPYC).", "r²SCAN single point, 4 runs (7 atoms): from 10 s (160 k-points, light settings) to 23 s (512 k-points) on 4 vCPUs (Intel Xeon), summing to 61 s.", "r²SCAN relaxation, 2 runs (7 atoms): 11 s (512 k-points, 4 steps) and 17 s (200 k-points, 5 steps) on 16 vCPUs (Intel Xeon).", "r²SCAN single point with band energies (7 atoms, 240 k-points, bands at 239 k-points): 10 s on 16 vCPUs (Intel Xeon).", "Together these used 15 vCPU-minutes."]}}